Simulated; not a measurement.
{"formula": "LiTlPtF6", "space_group": "P-31c", "property": "refractive index and optical absorption", "method": {"name": "r²SCAN by independent particles, moved to HSE06's gap, without excitons, local fields, phonons or spin–orbit coupling", "program": "dft", "known_error": "In our tests on 54 crystals with direct gaps over 1.2 eV, it missed the refractive index measured below the gap by 3% on average, while Abbe numbers were about a quarter too high, and absorption near the edge was often only half the measured."}, "notes": ["If p, d or f levels of Tl and Pt form a band edge, spin–orbit coupling mixes them, which can brighten a weak or forbidden transition, though not one that parity forbids.", "If this gap lies between the filled and the empty d levels of Pt, excitations within that shell can absorb light far below it.", "The onsets share the error of HSE06's gap. We have no test on such crystals, and in our tests on nine compounds of Pd, Pt or Ir without moments, none an oxide, fluoride or chloride, HSE06 missed the measured gap by 0.3 eV on average, either way.", "In our tests on five halides of Tl or Pb, HSE06's gap with the coupling was 0.4 to 1.0 eV narrower than the measured one.", "Coordinates of k are in the reciprocal axes of the conventional cell.", "The remaining notes are on the crystal's structure and ground state.", "In our tests on compounds of Rh, Ir, Pd, Pt or Au with oxygen or a halogen, the gap in r²SCAN was typically 30 to 50% narrower than HSE06's, which may itself be too wide."], "structure": {"cell": {"a": 5.239, "c": 12.321}, "sites": [["Li", "2c", "1/3", "2/3", 0.25], ["Tl", "2b", 0, 0, 0], ["Pt", "2d", "2/3", "1/3", 0.25], ["F", "12i", 0.0146, 0.3673, 0.6624]], "relaxed_in": "r²SCAN", "starting_structure": "a calculated one from the Alexandria database"}, "values": {"refractive_index_at_long_wavelengths": 1.68, "electronic_permittivity": 2.81, "refractive_index_at_589_nm": 1.71, "refractive_index_at_589_nm_by_polarisation": {"across c": 1.7, "along c": 1.72}, "birefringence_at_long_wavelengths": 0.013, "birefringence_at_589_nm": 0.018, "abbe_number": 28, "onset_of_direct_absorption_at_1_per_μm_eV": 4.18, "onset_above_band_gap_eV": 0.04, "onset_of_direct_absorption_at_10_per_μm_eV": 4.29, "direct_absorption_at_589_nm_per_μm": 0, "efficiency_of_an_ideal_solar_cell_0.5_μm_thick_by_direct_absorption_percent": 0.0}, "ground_state": {"method": "r²SCAN", "program": "dft", "energy_above_hull_meV_per_atom": 30, "magnetic_order": "none"}, "notes_on_the_results": {"notes": ["Every transition is moved up by 1.29 eV, which makes the least direct gap 4.18 eV, as in HSE06. The band gap in HSE06 is 4.15 eV, and without phonons nothing is absorbed between the two.", "The transition across r²SCAN's least direct gap, at a point near k = (0.6, −0.28, 0.46), is weak: its Kane energy 2|p|²/m is 0.06 eV, as a mean over polarisations (0.09 across c and 0.00 along c). No transition at that point up to 3.0 eV higher has a mean Kane energy of 1 eV.", "The polarisations' onsets lie close together: their spread, from where one reaches 1 per μm to where all do, is 0.02 eV.", "Up to 11 eV, the mean ε₂, smoothed by 0.1 eV, has 6 peaks, of which the lowest in energy and the most prominent are 1.1 at 4.4 eV, 1.9 at 5.6 eV, 4.2 at 7.5 eV and 9.3 at 8.6 eV."]}, "run_times": {"this_property": ["HSE06 single point with band energies (18 atoms, 48 k-points, bands at 5 k-points): 42 s on 16 vCPUs (Intel Xeon).", "r²SCAN single point with independent-particle optics (18 atoms, 75 k-points, 146 bands, k·p interpolation between the k-points): 47 s on 4 vCPUs (Intel Xeon).", "r²SCAN single point with independent-particle optics (18 atoms, 75 k-points, 1 k-point for the optics, 41 empty bands): 19 s on 4 vCPUs (Intel Xeon).", "Together these used 16 vCPU-minutes."]}}